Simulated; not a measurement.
{"formula": "CePt", "space_group": "Cmcm", "property": "relaxed structure and ground state", "method": {"name": "PBEsol", "program": "VASP 6.6.1", "in_general": "The crystal is relaxed with density functional theory in VASP, a plane-wave PAW code, using PBEsol, a GGA functional, with spin. DFT starts from a learned potential's guess (PET-MAD or PET-OMat) where that lies near the starting structure, and from the starting structure too where the guess goes far. A few collinear magnetic orders are tried wherever a moment survives, and the relaxation keeps the starting symmetry unless such an order lowers it. All this is at 0 K, for perfectly ordered crystals, without zero-point energy, spin–orbit coupling, a Hubbard U or long-range dispersion forces. VASP gives the energies, forces and stresses, and our own optimiser moves the atoms and the cell, with the stress corrected for the finite cutoff."}, "notes": ["Ce's 4f electrons are in the valence. Functionals often place such levels poorly, and we haven't tested PBEsol on them."], "caution": "Some of these results are doubtful; see the notes after them.", "structure": {"cell": {"a": 3.795, "b": 10.933, "c": 4.34}, "sites": [["Ce", "4c", 0, 0.1367, 0.25], ["Pt", "4c", 0, 0.4058, 0.25]], "relaxed_in": "PBEsol", "starting_structure": "a measured one from the Crystallography Open Database", "before_relaxation": {"space_group": "Cmcm", "cell": {"a": 3.884, "b": 10.845, "c": 4.516}, "sites": [["Ce", "4c", 0, 0.1362, 0.25], ["Pt", "4c", 0, 0.414, 0.25]]}}, "values": {"volume_Å3_per_atom": 22.51, "density_g_per_cm3": 12.36, "formation_energy_eV_per_atom": -0.966, "band_gap_eV": 0.0, "magnetic_order": "ferromagnetic", "net_spin_moment_μB_per_formula_unit": 0.4, "largest_atomic_spin_moment_μB": 0.36}, "measured": ["Measured at an unlisted temperature: a = 3.884 Å, b = 10.845 Å and c = 4.516 Å (Blanco et al., Journal of Magnetism and Magnetic Materials 108, 51, 1992; COD 1539783). The relaxed volume is 5.3% smaller. In the measured cell, the relaxed fractional coordinates put every atom within 0.09 Å of its measured place. One Pt atom's 2 nearest Pt in the measured crystal lie at a mean of 2.93 Å, and in the relaxed one the same atoms lie at a mean of 2.99 Å. Either the calculation or the measurement may be at fault, since published coordinates are often much less sure than the cell."], "notes_on_the_results": {"notes": ["Relaxed CePt: space group Cmcm, 4 atoms in the primitive cell, 22.51 Å³ per atom, 12.36 g/cm³", "Neighbours: Ce has 7 Pt (4 at 2.92, 1 at 2.94 and 2 at 3.16 Å) and 8 Ce (2 at 3.69, 2 at 3.79 and 4 at 3.80 Å). Pt has 7 Ce (4 at 2.92, 1 at 2.94 and 2 at 3.16 Å) and 2 Pt at 2.99 Å.", "Formation energy: −0.966 eV per atom, from fcc Ce (space group Fm-3m) and fcc Pt (space group Fm-3m).", "Magnetism: undecided, since the lowest states are too close to rank with confidence. One has no moments, and the results here are for another, which is ferromagnetic, with a net moment of 0.40 μB per formula unit (μ₀M = 0.105 T). The moments within atomic spheres, whose radii are about 0.4 of each atom's shortest bond and so grow with it, are Ce 0.36 μB. DFT often gives a metal weak moments that the real one lacks, so these may not be real.", "This is the lowest state found from ten collinear starts. On the structure relaxed from parallel spins, rougher runs with fewer k-points give the states these energies in meV per Ce: parallel, 0; no moments, +4.1. With each relaxed and with the full k-points, the best other state lies 2.2 meV per Ce higher.", "Band gap (PBEsol): none, so it is a metal. The density of states at the Fermi level, averaged over about 0.1 eV, is 2.40 per eV per atom. Its spin polarisation is 46%, in favour of the majority spin."]}, "run_times": {"this_calculation": ["VASP, PBEsol single point, 13 runs (light settings): from 23 s (4 atoms, 240 k-points) to 3.5 min (8 atoms, 120 k-points, spin-polarised) on 16 vCPUs, summing to 20 min.", "The learned potential PET-OMat, finite-difference Hessian to precondition DFT's relaxation, 3 runs (4 atoms): 11 to 12 s each on 4 vCPUs (AMD EPYC), summing to 34 s.", "VASP, PBEsol relaxation, 3 runs (4 atoms): from 1.9 min (200 k-points, spin-polarised, 4 steps) to 6.2 min (1,200 k-points, spin-polarised, 3 steps) on 16 vCPUs (AMD EPYC), summing to 11 min.", "VASP, PBEsol single point with band energies (4 atoms, 1,200 k-points, bands at 238 k-points, spin-polarised): 4.8 min on 16 vCPUs (AMD EPYC).", "Together these used 9.7 vCPU-hours."]}}